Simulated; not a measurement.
{"formula": "Ca2NiFeO6", "space_group": "C2/m", "property": "electric field gradients and quadrupole couplings", "method": {"name": "r²SCAN+U (U = 2.4 eV on Ni and 2.5 eV on Fe)", "program": "our DFT code", "known_error": "In our tests on 74 crystals, none a known magnet or with a U, 83 quadrupole couplings lay typically 10% from the measured ones, but small ones can be far off, and in four salts with nearly degenerate d orbitals Fe's Mössbauer splittings were mostly 1.6 to 3 times too large."}, "notes": ["The gradients are for atoms at rest. Vzz is the tensor's principal value of largest size. A coupling is the size of eQVzz/h, for the isotope's tabulated quadrupole moment Q (Stone, IAEA, INDC(NDS)-0833, 2021). A site's number counts its element's sites in the structure's order.", "The gradient at Ni is less sure than the known error says. In our repeats of gradients over 0.3 × 10²¹ V/m² that passed our other checks, our DFT code's and VASP's sizes differed by over a quarter at 17 of 48 sites of Ni and 12 of 44 of Ir, against 4% of all others.", "The gradients are those of the magnetic state, whose order, uneven filling of the orbitals or slight distortion can give a site a gradient or an asymmetry that the structure's symmetry forbids. Where it makes a site's atoms differ, the largest is given. An NQR line leaves out the hyperfine field of that order, which would split it.", "The remaining notes are on the crystal's structure and ground state.", "r²SCAN+U can choose the wrong magnetic order, or give one to a crystal that really has none."], "caution": "Some of these results are doubtful; see the notes after them.", "values": {"sites": {"Ca": {"Vzz_1e21_V_per_m2": -2.0, "asymmetry": 0.45, "isotope": "43Ca", "quadrupole_coupling_size_MHz": 1.97, "highest_NQR_line_MHz": 0.413}, "Ni": {"Vzz_1e21_V_per_m2": -0.41, "asymmetry": 0.36, "isotope": "61Ni", "quadrupole_coupling_size_MHz": 1.62, "highest_NQR_line_MHz": 0.826}, "Fe": {"Vzz_1e21_V_per_m2": 0.13, "asymmetry": 0.46}, "O1": {"Vzz_1e21_V_per_m2": 14.4, "asymmetry": 0.12, "Vzz_axis": "at 13° to its shortest bond (to Fe)", "isotope": "17O", "quadrupole_coupling_size_MHz": 8.93, "highest_NQR_line_MHz": 2.67}, "O2": {"Vzz_1e21_V_per_m2": 15.2, "asymmetry": 0.1, "Vzz_axis": "along its bonds to Fe and Ni", "isotope": "17O", "quadrupole_coupling_size_MHz": 9.4, "highest_NQR_line_MHz": 2.81}}}, "structure": {"cell": {"a": 9.133, "b": 5.256, "c": 5.357, "beta": 125.86}, "sites": [["Ca", "4i", 0.2505, 0, 0.7433], ["Ni", "2a", 0, 0, 0], ["Fe", "2d", 0, 0.5, 0.5], ["O", "4i", 0.2516, 0, 0.1758], ["O", "8j", 0.0415, 0.251, 0.2939]], "relaxed_in": "r²SCAN+U (U = 2.4 eV on Ni and 2.5 eV on Fe)", "starting_structure": "a calculated one from the Alexandria database"}, "ground_state": {"method": "r²SCAN+U", "program": "our DFT code", "energy_above_hull_meV_per_atom": 48, "magnetic_order": "ferromagnetic"}, "notes_on_the_results": {"notes": ["By Löwdin's projections, O1's p orbital along the axis of Vzz holds 1.44 electrons, and the two across it 1.76 each on average; O2's p orbital along the axis of Vzz holds 1.43 electrons, and the two across it 1.77 each on average. These counts move charge from anions to cations, so they compare only between sites with like neighbours, and to about 0.03 electron. In our tests such counts followed large changes of a gradient, but not always those of about 10%.", "At Ca, Ni and Fe, a coarser mesh of k-points may change the gradient by up to a quarter, or by 0.04 × 10²¹ V/m² where it is small.", "The remaining notes are on the crystal's structure and ground state.", "The electrons with a U may settle in several states, and this is the lowest that a search found in this cell.", "The crystal comes out as a metal with its U, which suits insulators: a U favours moments, and an order of charges or orbitals that would open a gap can be missed."]}, "run_times": {"this_property": ["Our DFT code, r²SCAN+U single point with electric field gradients, 2 runs (10 atoms, spin-polarised): 75 s (12×12×12 k-mesh) and 2.4 min (3,840 k-points) on 16 vCPUs (AMD EPYC).", "Our DFT code, r²SCAN+U single point (10 atoms, 864 k-points, spin-polarised): 54 s on 16 vCPUs (AMD EPYC).", "Together these used 73 vCPU-minutes."]}}